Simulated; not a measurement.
{"formula": "Sr2NiPt4Sn3", "space_group": "P-4m2", "property": "orbital make-up of the electronic states", "method": {"name": "r²SCAN, with Löwdin's projections of the states", "program": "our DFT code", "known_error": "In our tests on 61 crystals, our DFT code and VASP agreed within 0.05 eV on a centre and 1 point on a share nine times in ten, but another choice of orbitals often changes a share by 10 to 60% of itself, and typically moves a centre by 0.1 eV, or by 0.3 for an early metal's d and 0.7 for a metal's p."}, "notes": ["Our DFT code projects the states on free atoms' orbitals, made orthogonal by Löwdin's method, and our own script averages over energy, so counts and shares are approximate.", "A shell's centre is the mean energy of the middle 80% of its filled states, over all its element's atoms, and its marks are the means around their 10% and 90% points. Its count includes its share of the bonds, so a formally empty shell has one too.", "Energies are from the Fermi level, and states are counted down to −12 eV, or −17 for Sn 5s and Sn 5p. A shell may have gaps between its marks, so its centre is a mean and needn't be a level. Weight in a distant band can pull a mark far out, and the centre too.", "Densities of states are of both spins, and are converged to about 5%, except beside narrow peaks and in dips. Those at the Fermi level are averaged over about 0.1 eV, so beside a steep edge they take in its tail.", "The rest of the states lies in shells that aren't named, such as most elements' outer s, or in no orbital, as between the atoms. Most metals' empty p shells aren't projected on, so their neighbours' counts and shares take in part of that weight.", "The empty d shell of Sr is projected on for the shares, and not for the counts.", "The d shell of Sr is wide enough to take in part of the neighbours' states, so its weight at the Fermi level can be too high.", "These states are calculated without spin–orbit coupling, which would split Pt 5d and Sn 5p.", "The remaining notes are on the crystal's structure and ground state.", "r²SCAN can give a metal moments that are too large, or that the real one lacks, and can choose the wrong order."], "caution": "The crystal's structure or ground state is in some doubt; see the notes after the results.", "structure": {"cell": {"a": 4.528, "c": 10.728}, "sites": [["Sr", "2g", 0, 0.5, 0.2435], ["Ni", "1a", 0, 0, 0], ["Pt", "1c", 0.5, 0.5, 0.5], ["Pt", "1d", 0, 0, 0.5], ["Pt", "2g", 0, 0.5, 0.8761], ["Sn", "1b", 0.5, 0.5, 0], ["Sn", "2g", 0, 0.5, 0.6307]], "relaxed_in": "r²SCAN", "starting_structure": "a calculated one from the Alexandria database"}, "values": {"filled_shells": {"Ni 3d": {"electrons_per_atom": 8.8, "centre_eV": -1.62, "lower_mark_eV": -3.5, "upper_mark_eV": -0.5}, "Pt 5d": {"electrons_per_atom": 9.2, "centre_eV": -3.37, "lower_mark_eV": -4.8, "upper_mark_eV": -1.7}, "Sn 5s": {"electrons_per_atom": 1.5, "centre_eV": -7.89, "lower_mark_eV": -9.4, "upper_mark_eV": -2.0}, "Sn 5p": {"electrons_per_atom": 3.0, "centre_eV": -3.39, "lower_mark_eV": -5.6, "upper_mark_eV": -0.5}}, "states_at_the_fermi_level_per_eV_per_atom": 0.5, "mean_states_per_eV_per_atom_in_ranges_from_the_fermi_level": {"−1.5 to 0 eV": 0.77, "−0.3 to 0 eV": 0.54, "0 to 0.3 eV": 0.57, "0 to 1.5 eV": 0.45}, "shares_at_the_fermi_level_percent": {"Sn 5p": 30, "Pt 5d": 25, "Ni 3d": 17, "Sr 4d": 14, "Sn 5s": 3, "the rest": 11}, "states_at_the_fermi_level_per_eV_per_atom_of_its_element": {"Sr 4d": 0.35, "Ni 3d": 0.86, "Pt 5d": 0.31, "Sn 5s": 0.045, "Sn 5p": 0.51}}, "ground_state": {"method": "r²SCAN", "program": "our DFT code", "energy_above_hull_meV_per_atom": 89, "magnetic_order": "antiferromagnetic"}, "notes_on_the_results": {"notes": ["Within 1.5 eV of the Fermi level the density of states, per eV and atom and averaged over about 0.1 eV, is highest (1.06) at −1.45 eV. It stays above half of that from −1.83 to −0.12 eV, which reaches beyond those 1.5 eV. Within 1.5 eV of the Fermi level it is lowest (0.34) at the upper end of that range.", "The remaining notes are on the crystal's structure and ground state.", "In its magnetic order, a distortion strains the crystal by up to 0.4% and shifts atoms by up to 0.05 Å, which is averaged out in the structure that is given."]}, "run_times": {"this_property": ["Our DFT code, r²SCAN single point with density of states, 2 runs (20 atoms, 200 k-points, 960-point k-mesh for the density of states, spin-polarised): 5.2 to 9.8 min each on 16 vCPUs (Intel Xeon).", "Of these, the runs added for the analysis of the shells (methods run: r²SCAN) used 84 vCPU-minutes.", "Of these, the runs added for the analysis of the Fermi level (methods run: r²SCAN) used 2.6 vCPU-hours.", "A calculation may also rest on runs that weren't added for it."]}}